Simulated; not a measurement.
{"formula": "Sr2Rh4InGa3", "space_group": "P-4m2", "property": "Bader charges", "method": {"name": "r²SCAN, with Bader's analysis of the density", "program": "our DFT code", "known_error": "In our tests on over 100 crystals, our DFT code's and VASP's mean charges of an element differed by 0.01 e in the median, and by about 0.3 e at most, in perchlorates, where our DFT code's match a calculation with all the electrons."}, "notes": ["Sites are numbered by element in the order of the structure's list, and are given only where an element's atoms differ by 0.05 e or more.", "A Bader charge is not an oxidation state: in a salt it's usually smaller, and in an alloy it also counts how the atoms share the space.", "Our own script averages the atoms' charges, and gives any maximum of the density on a bond between two like atoms of a non-metal or metalloid to those atoms.", "Electrons between the atoms, as in an electride, count as an atom's unless the density has a maximum there."], "values": {"mean_charges_e": {"Sr": 1.4, "Rh": -0.95, "In": 0.37, "Ga": 0.21}, "charges_of_unlike_sites_e": {"Rh1": -0.81, "Rh2": -0.8, "Rh3": -1.1}, "mean_basin_volumes_Å3": {"Sr": 18.0, "Rh": 23.2, "In": 19.8, "Ga": 16.4}}, "structure": {"cell": {"a": 4.396, "c": 10.227}, "sites": [["Sr", "2g", 0, 0.5, 0.2343], ["Rh", "1a", 0, 0, 0], ["Rh", "1b", 0.5, 0.5, 0], ["Rh", "2g", 0, 0.5, 0.6372], ["In", "1c", 0.5, 0.5, 0.5], ["Ga", "1d", 0, 0, 0.5], ["Ga", "2g", 0, 0.5, 0.885]], "relaxed_in": "r²SCAN", "starting_structure": "a calculated one from the Alexandria database"}, "ground_state": {"method": "r²SCAN", "program": "our DFT code", "energy_above_hull_meV_per_atom": 40, "magnetic_order": "none"}, "run_times": {"this_property": ["Our DFT code, r²SCAN single point with Bader charges (10 atoms, 432 k-points): 36 s on 4 vCPUs (AMD EPYC)."]}}